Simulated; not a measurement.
{"formula": "Sr2AlSi3", "space_group": "Imm2", "property": "Bader charges", "method": {"name": "r²SCAN, with Bader's analysis of the density", "program": "our DFT code", "known_error": "In our tests on over 100 crystals, our DFT code's and VASP's mean charges of an element differed by 0.01 e in the median, and by about 0.3 e at most, in perchlorates, where our DFT code's match a calculation with all the electrons."}, "notes": ["Sites are numbered by element in the order of the structure's list, and are given only where an element's atoms differ by 0.05 e or more.", "A Bader charge is not an oxidation state: in a salt it's usually smaller, and in an alloy it also counts how the atoms share the space.", "Our own script averages the atoms' charges, and gives any maximum of the density on a bond between two like atoms of a non-metal or metalloid to those atoms.", "Electrons between the atoms, as in an electride, count as an atom's unless the density has a maximum there."], "structure": {"cell": {"a": 4.393, "b": 4.449, "c": 14.395}, "sites": [["Sr", "2a", 0, 0, 0], ["Sr", "2b", 0, 0.5, 0.2587], ["Al", "2a", 0, 0, 0.5878], ["Si", "2a", 0, 0, 0.4177], ["Si", "2b", 0, 0.5, 0.6734], ["Si", "2b", 0, 0.5, 0.8366]], "relaxed_in": "r²SCAN", "starting_structure": "a calculated one from the Alexandria database"}, "values": {"mean_charges_e": {"Sr": 1.33, "Al": 0.99, "Si": -1.21}, "charges_of_unlike_sites_e": {"Si1": -1.29, "Si2": -1.65, "Si3": -0.7}, "mean_basin_volumes_Å3": {"Sr": 19.0, "Al": 16.2, "Si": 28.8}}, "ground_state": {"method": "r²SCAN", "program": "our DFT code", "energy_above_hull_meV_per_atom": 30, "magnetic_order": "none"}, "run_times": {"this_property": ["Our DFT code, r²SCAN single point with Bader charges (6 atoms, 720 k-points): 17 s on 4 vCPUs (AMD EPYC)."]}}